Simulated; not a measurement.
{"fragment": "CH3CH(CH3)CH3", "formula": "C4H10", "face": "tetragonal WSi₂(112)", "about": "Part of a network of reactions for the thermal atomic layer deposition of WSi2 on itself. The slab was cut from the crystal at rev-vdW-DF2's lattice (a = 3.226, c = 7.858 Å), and is 8.4 Å thick, with its lowest 57% of atoms held and Si outermost. In rev-vdW-DF2 it had the lowest surface energy of 19 endings of 9 low-index faces that aren't polar, each in its smallest cell, at chemical potentials midway between those of the film's equilibria with its two neighbouring solids. In rev-vdW-DF2's tests of this slab with Cl, CO and an adatom, a finer k-mesh than the energies' moved an energy of adsorption by up to 0.005 eV (0.3%), a wider cell (where the site was the same) by 0.04 eV (2.4%), and more held layers by 0.09 eV (5.5%), where the percentages are of those energies' mean size. Its outer atoms shift off their symmetric places, in patterns that lie within 0.02 eV a cell of one another. The film is taken to be this form of the crystal, though it may grow in another, or be amorphous.", "method": "Plane-wave PAW DFT. rev-vdW-DF2 made the structures and vibrations, from starts that learned potentials proposed, and r²SCAN+rVV10, optB88-vdW and RPBE are single points on those structures. optB88-vdW is close kin to rev-vdW-DF2, so their agreement shows little, and RPBE has no dispersion, so it binds large fragments too weakly. A star marks what is adsorbed. Each fragment is alone in its cell on a clean face, where a film that grows is crowded and rough. Energies are electronic, with no zero-point energy unless they say so. The slab is W24Si60, with its lowest 48 atoms held, in a cell of 1.24 nm² by 25 Å, with a dipole correction. Its k-mesh is 2×2 shifted for structures and 3×3 for energies, which are extrapolated from a Gaussian smearing of 0.2 eV. Each energy had a search for lower electronic states. rev-vdW-DF2's also tested for a magnet, and the other methods have spin only where it found one. Free molecules and solids were relaxed in rev-vdW-DF2 too, in cells and meshes of their own, and each method has one cutoff for them and the slab. Atoms count as bonded within 1.22 times the sum of their covalent radii plus 0.1 Å, and hollows of different stacking aren't told apart. Wavenumbers are with the slab held still, so by the reduced mass the stretch of a bond to one of its atoms is too low, by up to about half where that atom is much the lighter.", "search": "The learned potential PET-MAD relaxed 112 starts, which were made by docking it at random sites. It then tried 64 changes to the lowest. Another learned potential relaxed 144 more starts. DFT relaxed 5 of the proposed structures.", "known_errors": ["Against 9 binding energies of H, O and small molecules on Ru, Rh and Ir, derived from measurements, the mean absolute error was 0.33 eV (29% of the mean size) in rev-vdW-DF2, 0.49 (43%) in r²SCAN+rVV10, 0.33 (29%) in optB88-vdW and 0.29 (25%) in RPBE. In rev-vdW-DF2, all of them were too strong. RPBE's error is mostly that of NH₃ and two alkanes, which it binds too weakly or not at all. In rev-vdW-DF2, 7 differences between them of over 0.2 eV (0.61 on average) were 25% off, and 100% had the right sign. So rev-vdW-DF2 missed our pass mark (0.2 eV and 25%, with differences under 50% off and 85% right in sign). Trends between faces are barely tested. No measured case had a halogen, a precursor or a large ligand, or was on Mo or a compound.", "A random 75 early fragments were searched again, about three times as hard and from another seed. In rev-vdW-DF2 that found a state over 0.1 eV lower (3% of a mean formation energy) in 6 of them, by at most 0.8 eV. The larger ones among them had had about 50 to 65 starts on PET-MAD, where later ones have 112."], "adsorption_energy_eV": {"reaction": "CH3CH(CH3)CH3(g) → CH3CH(CH3)CH3*", "rev-vdW-DF2": -0.41, "r²SCAN+rVV10": -0.41, "optB88-vdW": -0.5, "RPBE": 0.2, "range": "0.70 eV, 184% of their mean size (0.09 eV without RPBE)", "signs": "differ, but only by RPBE's"}, "formation_energy_eV": {"reaction": "4 CH4(g) → CH3CH(CH3)CH3* + 3 H2(g)", "rev-vdW-DF2": 1.49, "r²SCAN+rVV10": 1.75, "optB88-vdW": 1.4, "RPBE": 2.57, "range": "1.17 eV, 65% of their mean size (0.35 eV without RPBE)", "signs": "agree"}, "desorption": {"about": "Whole, by detailed balance with an ideal gas, assuming that every collision sticks with no barrier, on 15 sites a nm². It may react sooner. The adsorbate's atoms vibrate harmonically on a rigid slab, with imaginary modes and those under 50 cm⁻¹ raised to that, which understates the entropy of what is loosely bound.", "°C": [200, 300, 400], "rev-vdW-DF2_zero_point_change_on_adsorbing_eV": 0.01, "free_energy_of_adsorption_at_10_Pa_eV": {"rev-vdW-DF2": [0.7, 0.92, 1.13], "r²SCAN+rVV10": [0.7, 0.92, 1.13], "optB88-vdW": [0.61, 0.83, 1.04]}, "log10_rate_constant_per_s": {"rev-vdW-DF2": [11.5, 12.1, 12.4], "r²SCAN+rVV10": [11.5, 12.1, 12.4], "optB88-vdW": [10.5, 11.2, 11.7], "range": [1.0, 0.9, 0.7]}, "unbound_at_this_structure_or_too_weakly_bound_for_a_rate_in": ["RPBE"]}, "in_rev-vdW-DF2": {"bonded": "no bond to the slab", "bonds_to_the_slab_Å": "none, and the nearest contact is 2.79 Å", "own_bonds_Å": {"C1–C5": 1.53, "C5–C7": 1.53, "C5–C11": 1.53}, "bader_charge_e": -0.05, "bader_charges_e": {"C1": 0.02, "C5": 0.08, "C7": 0.02, "C11": 0.02}, "work_function_eV": {"clean": 4.63, "with_it": 4.58}, "largest_move_of_a_slab_atom_Å": 0.02, "wavenumbers_cm-1": "25 30 33 66 81 84 221 261 264 356 360 426 784 893 893 923 949 951 1154 1157 1165 1298 1304 1344 1346 1374 1424 1427 1427 1448 1449 1454 2855 2912 2916 2921 2977 2978 2979 2983 2989 2991", "structure_Å": "C1 0.00 0.00 3.33; H2 0.74 0.74 2.98; H3 -0.99 0.31 2.96; H4 -0.02 0.04 4.43; C5 0.36 -1.41 2.85; H6 0.35 -1.40 1.74; C7 1.76 -1.80 3.30; H8 2.04 -2.80 2.92; H9 1.82 -1.83 4.40; H10 2.52 -1.09 2.94; C11 -0.68 -2.43 3.31; H12 -1.69 -2.16 2.96; H13 -0.45 -3.44 2.93; H14 -0.71 -2.49 4.41"}, "run_times": ["a search for a fragment's poses with the learned potential PET-MAD (98 atoms): 1,252 s on 16 vCPUs (Intel Xeon).", "relaxations with a learned potential, and not DFT (98 atoms): 12 s on one shared H100.", "rev-vdW-DF2 relaxation of a slab, 6 runs (84 to 98 atoms): 26 to 667 s each on 16 vCPUs (AMD EPYC, Intel Xeon).", "rev-vdW-DF2 single point on a slab, with a search for lower electronic states, 3 runs (84 to 98 atoms): 16 to 224 s each on 16 vCPUs (AMD EPYC).", "r²SCAN+rVV10 single point on a slab, with a search for lower electronic states, 2 runs (84 to 98 atoms): 82 to 152 s each on 16 vCPUs (AMD EPYC, Intel Xeon).", "optB88-vdW single point on a slab, with a search for lower electronic states, 2 runs (84 to 98 atoms): 29 to 37 s each on 16 vCPUs (AMD EPYC).", "RPBE single point on a slab, with a search for lower electronic states, 2 runs (84 to 98 atoms): 19 to 90 s each on 16 vCPUs (AMD EPYC, Intel Xeon).", "rev-vdW-DF2 force constants of an adsorbate by finite differences in the DFT code, 3 runs (98 atoms): 280 to 573 s each on 16 vCPUs (AMD EPYC, Intel Xeon)."]}